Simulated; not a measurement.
{"material": "amorphous Al₅₆B₂₂Y₂₂ oxide", "nominal_atomic_percent": {"Al": 22.4, "B": 8.8, "O": 60.0, "Y": 8.8}, "how_its_cells_were_made": "The learned potential PET-MAD-S 1.6 cooled 6 melts of about 100 atoms (starting temperature 3800 to 4200 K) at 100 to 120 K/ps, with its pressure corrected to DFT's, to 45% of their starting temperature, and then to 300 K in a few ps. VASP, in r²SCAN+rVV10 without spin, then relaxed each glass's atoms and volume at 0 K. Springs kept the hot anions from pairing. So fast a quench leaves more disorder than a real glass has, and the composition may really crystallise or unmix.", "cells": 6, "density": {"method": "The volume that VASP's r²SCAN+rVV10 gave after the learned potential's quench.", "known_error": "It was 4% from the measured density (root mean square) in 45 oxide glasses and dense films.", "g_per_cm3": 3.55}, "thermal_conductivity": {"method": "Calculated by the harmonic theory of Allen and Feldman, in r²SCAN+rVV10 without spin, by our plane-wave PAW DFT code. That relaxed each cell's atoms again at its volume, to 0.003 eV/Å, and found its force constants by perturbation theory, at 500 eV and Γ. They were interpolated to 4×4×4 wavevectors, with the long-ranged forces of the Born charges. A mode's diffusivity sums its couplings to the others by the heat flux, and we gave that sum's delta function a Gaussian's standard deviation of 1.4 to 1.5 meV, which is four spacings of the lower half of the modes. The modes have Bose–Einstein statistics, and the structure is frozen at every temperature. Anharmonicity, the long free paths of sound waves, any electrons' heat and a film's interfaces are left out.", "known_error": "It usually reads low, and it failed its check on films. For about 55 bulk oxide glasses at room temperature, it gave a median 0.8 of the measured value, and 0.65 to 1.1 for eight in ten. About a quarter of those were measured as diffusivities, which we multiplied by our own heat capacities. For 19 oxide and nitride films the median was 0.8 too, but that range was 0.5 to 1.6, and it predicted the changes between one laboratory's films no better than assuming none. In–Zn and In–Ga–Zn oxides read 0.45 to 0.75, and no oxide of Hf or Zr could be checked. Other temperatures are nearly unchecked, and the cold values can be much lower still, as Si₃N₄'s was at 100 K.", "numerical_tests": "In tests on three to fourteen oxide cells each, other k-points, a higher cutoff or HSE06 moved the value at 300 K by under 2%. Twice the atoms moved Al₂O₃'s by 2%, and SiO₂'s by −1 ± 8%. VASP's force constants, with our own sum, agreed within 3% in two cells.", "at_300_k_w_per_m_k": 0.998, "its_standard_error_over_the_cells": 0.02, "by_cell_at_300_k_w_per_m_k": {"1": 1.02, "2": 1.03, "3": 0.927, "4": 1.03, "5": 0.997, "6": 0.99}, "thermal_diffusivity_at_300_k_mm2_per_s": 0.428, "by_temperature_w_per_m_k": {"100 K": 0.455, "150 K": 0.662, "200 K": 0.812, "250 K": 0.92, "300 K": 0.998, "400 K": 1.1, "500 K": 1.16, "600 K": 1.19}}, "minimum_thermal_conductivity": {"method": "Cahill and Pohl's formula, for comparison, with the speeds of sound from Voigt's averages of VASP's r²SCAN+rVV10 elastic constants. For those a learned potential proposed how the ions follow a strain.", "known_error": "For about 75 oxides and nitrides, the value at 300 K was a median 1.0 times the measured one, and 0.7 to 1.6 for eight in ten. Such cells' Young's moduli average about a fifth under the measured ones, so the speeds are probably a tenth low.", "longitudinal_and_transverse_speeds_km_per_s": [6.69, 3.55], "at_300_k_w_per_m_k": 1.2, "at_high_temperature_w_per_m_k": 1.5}, "thermodynamics": {"method": "Our harmonic sums over the same r²SCAN+rVV10 modes of our DFT code, at constant volume.", "known_error": "They weren't checked against measurements. They leave out anharmonicity, expansion, the glass transition and the configurational entropy.", "heat_capacity_j_per_g_k": {"100 K": 0.224, "150 K": 0.365, "200 K": 0.484, "250 K": 0.581, "300 K": 0.658, "400 K": 0.767, "500 K": 0.837, "600 K": 0.883}, "vibrational_entropy_at_300_k_j_per_k_and_mole_of_atoms": 14.7, "zero_point_energy_mev_per_atom": 92.9}, "vibrations": {"method": "Our sums over the same harmonic r²SCAN+rVV10 modes and Allen–Feldman diffusivities of our DFT code, with the cells pooled. A participation ratio is 1 where all atoms share a mode's energy equally.", "known_error": "They weren't checked against measurements. In four cells of various glasses, VASP's wavenumbers agreed within about 5 cm⁻¹ (root mean square). So small a cell describes the lowest band poorly, and overstates a localised mode's participation ratio.", "columns": ["per cent of the modes", "their mean diffusivity in mm²/s", "per cent of the conductivity at 300 K", "their mean participation ratio at Γ", "per cent of the infrared intensity at Γ, by the Born charges of every cell"], "by_wavenumber_per_cm": {"0 to 100": [4.3, 0.87, 13.3, 0.22, 0.7], "100 to 200": [13.6, 0.567, 26.7, 0.33, 3.2], "200 to 300": [14.4, 0.463, 21.4, 0.46, 5.8], "300 to 400": [13.3, 0.414, 15.8, 0.45, 8.2], "400 to 500": [11.1, 0.345, 9.6, 0.38, 10.9], "500 to 600": [9.5, 0.281, 5.6, 0.34, 10.0], "600 to 700": [9.6, 0.224, 3.7, 0.29, 12.8], "700 to 800": [8.6, 0.196, 2.3, 0.24, 12.3], "800 to 900": [5.7, 0.178, 1.1, 0.14, 8.7], "900 to 1000": [3.3, 0.092, 0.2, 0.08, 3.8], "1000 to 1100": [1.5, 0.033, 0.0, 0.05, 1.7], "1100 to 1200": [0.9, 0.064, 0.0, 0.04, 3.4], "1200 to 1300": [1.7, 0.099, 0.1, 0.04, 6.5], "1300 to 1400": [1.3, 0.073, 0.0, 0.03, 5.0], "1400 to 1500": [1.2, 0.103, 0.0, 0.03, 5.3], "1500 to 1600": [0.4, 0.075, 0.0, 0.03, 1.8]}}, "dielectric_response": {"method": "Perturbation theory in r²SCAN+rVV10 by our DFT code, on a shifted 2×2×2 mesh, with the ions' part from the harmonic modes at Γ. One soft mode can dominate that part in a cell, so these are medians over every cell.", "known_error": "These weren't themselves checked against measurements. In 356 oxide cells both constants were a median 2% above those of a method in VASP, whose static constant erred by about 25% against measured oxides. That one was 1.6 to 1.8 times too high for five of nine films with much La or Zr, and only 0.4 to 0.6 of the four highest measured constants, those of Nb₂O₅, SrTa₂O₆, LaLuO₃ and a bismuth borate.", "electronic_dielectric_constant": 2.99, "static_dielectric_constant": 10.1, "mean_born_charges_e": {"Al": 2.76, "B": 2.2, "O": -1.89, "Y": 3.63}}, "run_times": ["r²SCAN+rVV10 relaxation, perturbation theory with a field and Allen–Feldman sums in our DFT code, 6 runs (100 atoms): 370 to 432 s each on 16 vCPUs (AMD EPYC)."]}